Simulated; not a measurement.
{"formula": "CdZn3O4", "space_group": "Pmn2_1", "property": "Pockels effect", "method": {"name": "r²SCAN perturbation theory for χ⁽²⁾, the Raman tensors, the Born charges and the vibrations at Γ, in a clamped cell at 0 K and at low optical frequency", "program": "The DFT code, with our own scripts for combining those by Veithen, Gonze and Ghosez's formula", "known_error": "In our tests on three crystals whose gaps in r²SCAN are under 1.5 eV, CdSe's r was 0.9 times the measured one, GaAs's 1.4 times, and CuCl's had the wrong sign."}, "notes": ["r is in Voigt's notation, with x, y and z along a, b and c. Symmetry gives the entries that aren't listed, and all change sign in the inverted crystal.", "Each largest value is over all polarisations of the light and directions of the field. The field's sense, which isn't given, is the one that makes r positive, and its parts' signs follow that.", "A field E changes the refractive index n by −n³rE/2.", "r²SCAN can make the gap of an oxide of Zn far too narrow and the electrons' response too large, as in our tests it made ZnO's d₃₃ three times what Zu et al. (arXiv:2304.14532) measured.", "The remaining notes are on the crystal's structure and ground state.", "The gap of an oxide of Zn, Cd, In or tetravalent Sn in r²SCAN is often half the real one."], "caution": "The crystal's structure or ground state is in some doubt; see the notes after the results.", "values": {"largest_r_pm_per_V": 5.56, "largest_n3r_pm_per_V": 62.0, "largest_n3r_over_the_permittivity_along_the_field_pm_per_V": 5.87, "of_the_largest_r": {"light_polarised": "along c", "field": "along c", "electrons_part_pm_per_V": 7.46, "ions_part_pm_per_V": -1.9, "clamped_permittivity_along_the_field": 10.6, "vibrations_that_give_most": [{"frequency_cm-1": 350, "part_pm_per_V": -1.04, "kinetic_energy": "85% on O and 12% on Zn"}, {"frequency_cm-1": 436, "part_pm_per_V": -0.89, "kinetic_energy": "94% on O"}]}, "r_pm_per_V": {"r33": -5.56, "r23": 3.23, "r13": 3.22, "r42": 3.02, "r51": 2.94}, "electrons_parts_pm_per_V": {"r33": -7.46, "r23": 3.41, "r13": 3.39, "r42": 3.4, "r51": 3.39}, "ions_parts_pm_per_V": {"r33": 1.9, "r23": -0.18, "r13": -0.17, "r42": -0.39, "r51": -0.45}, "refractive_indices_for_light_polarised": {"along a": 2.234, "along b": 2.231, "along c": 2.234}}, "structure": {"cell": {"a": 6.657, "b": 5.757, "c": 5.338}, "sites": [["Cd", "2a", 0, 0.1637, 0], ["Zn", "2a", 0, 0.8226, 0.4986], ["Zn", "4b", 0.2486, 0.3361, 0.5005], ["O", "2a", 0, 0.1585, 0.583], ["O", "2a", 0, 0.8025, 0.129], ["O", "4b", 0.2325, 0.6545, 0.6319]], "relaxed_in": "r²SCAN", "starting_structure": "a calculated one from the Alexandria database"}, "ground_state": {"method": "r²SCAN", "program": "dft", "energy_above_hull_meV_per_atom": 25, "magnetic_order": "none"}, "notes_on_the_results": {"notes": ["The electrons' response keeps r²SCAN's own gap, which is about 0.8 eV on its k-mesh, though a mesh can miss the band edges. The cell is clamped, as above its acoustic resonances, so the part that a piezoelectric strain adds is left out.", "The product n³r is largest for about the same light and field as r.", "The ratio of n³r to the clamped permittivity along the field is largest for about the same light and field as r.", "The remaining notes are on the crystal's structure and ground state.", "Learned potentials relaxed some other structures of this formula and put them higher, and DFT didn't calculate them, so one may still be lower."]}, "run_times": {"this_property": ["r²SCAN DFPT Raman tensors and χ⁽²⁾ with their ground state (16 atoms, 80 k-points, 1,320-point k-mesh for the density and further k-points of its own for the field's response): 52 min on 16 vCPUs (AMD EPYC).", "r²SCAN DFPT Γ-point phonons, permittivity and Born charges with their ground state (16 atoms, 200 k-points, 990-point k-mesh for the density and further k-points of its own for the field's response): 4.9 min on 16 vCPUs (AMD EPYC).", "Together these used 15 vCPU-hours."]}}